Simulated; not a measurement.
{"formula": "Ti5Pt4Ga", "space_group": "P4/mmm", "property": "a calculation that gave no result", "of": {"calculation": "magnetocrystalline anisotropy", "settings": {"functional": "r2SCAN", "self-consistent": false}}, "method": {"name": "magnetocrystalline anisotropy, for the crystal as relaxed in r²SCAN", "program": "dft"}, "notes": ["The remaining notes are on the crystal's structure and ground state.", "r²SCAN can give a metal moments that are too large, or that the real one lacks, and can choose the wrong order."], "caution": "The crystal's structure or ground state is in some doubt; see the notes after the results.", "structure": {"cell": {"a": 2.816, "c": 19.486}, "sites": [["Ti", "1a", 0, 0, 0], ["Ti", "2g", 0, 0, 0.1991], ["Ti", "2g", 0, 0, 0.3973], ["Pt", "2h", 0.5, 0.5, 0.0992], ["Pt", "2h", 0.5, 0.5, 0.2985], ["Ga", "1d", 0.5, 0.5, 0.5]], "relaxed_in": "r²SCAN", "starting_structure": "a calculated one from the Alexandria database"}, "ground_state": {"method": "r²SCAN", "program": "dft", "energy_above_hull_meV_per_atom": 26, "magnetic_order": "antiferromagnetic", "kind_of_order_is_decided_in_this_method": false}, "notes_on_the_results": {"notes": ["The anisotropy is not settled, since the spins' response to spin–orbit coupling could not be solved.", "The remaining notes are on the crystal's structure and ground state.", "The magnetic order is undecided, since the lowest states are too close to rank with confidence."]}, "run_times": {"this_calculation": ["r²SCAN single point with force-theorem magnetic anisotropy, stopped by an error (20 atoms, 169 k-points, spin-polarised): 44 s on 16 vCPUs (AMD EPYC)."]}}